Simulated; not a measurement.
{"formula": "Cs2ScI5", "space_group": "I4mm", "property": "effective masses", "method": {"name": "r²SCAN+rVV10 without spin–orbit coupling or phonons, as the bare bands' conductivity masses, averaged over each edge's carriers at 300 K", "program": "The DFT code and BoltzTraP2 26.3.1"}, "notes": ["A carrier's mass is the harmonic mean over directions.", "The distance to the next band is the least at one k-point, among the states within 0.1 eV of the edge.", "Spin–orbit coupling on its heavy atoms can change the masses markedly.", "Values are capped at 50 mₑ. A heavier mass is only rough, and the interpolation's noise can make it far too light.", "Coordinates of k are in the reciprocal axes of the conventional cell.", "The remaining notes are on the crystal's structure and ground state.", "The gap of a halide in r²SCAN+rVV10 is typically 25 to 35% too narrow, by our tests.", "With spin–orbit coupling a gap in r²SCAN+rVV10 is usually too narrow, so it needn't be nearer the real one than the gap without."], "caution": "Some of these results are doubtful; see the notes after them.", "structure": {"cell": {"a": 8.562, "c": 10.701}, "sites": [["Cs", "4b", 0, 0.5, 0], ["Sc", "2a", 0, 0, 0.207], ["I", "2a", 0, 0, 0.9573], ["I", "8c", 0.2316, 0.2316, 0.2534]], "relaxed_in": "r²SCAN+rVV10", "starting_structure": "a calculated one from the Alexandria database"}, "values": {"electron_mass_mₑ": 3.5, "electron_masses_by_direction_mₑ": {"in the ab plane": 2.3, "along c": "over 50"}, "electron_density_of_states_mass_mₑ": 5.8, "effective_density_of_conduction_states_at_300_K_per_cm3": 3.5e+20, "conduction_bottom_at": "zone-boundary point k = (0, 0, 1)", "distance_to_the_next_conduction_band_eV": 0.07, "hole_mass_mₑ": 1.5, "hole_masses_by_direction_mₑ": {"in the ab plane": 1.2, "along c": 2.5}, "hole_density_of_states_mass_mₑ": 3.8, "effective_density_of_valence_states_at_300_K_per_cm3": 1.9e+20, "valence_top_at": "Γ", "distance_to_the_next_valence_band_eV": 0.01}, "ground_state": {"method": "r²SCAN+rVV10", "program": "dft", "energy_above_hull_meV_per_atom": 66, "magnetic_order": "none"}, "notes_on_the_results": {"notes": ["The conduction band comes within 0.02 eV of its bottom at Γ too.", "Electrons, whose edge lies at the zone-boundary point k = (0, 0, 1): 2.32 mₑ in the ab plane and 240 along c, with a harmonic mean of 3.47. Their band comes within 0.02 eV of that edge at Γ, where the gap counts as direct. Their density-of-states mass, with all bands and valleys, is 5.84 mₑ. At the edge's own wavevector, the next band lies 0.27 eV higher. Among the states within 0.1 eV of the edge, that vertical distance falls to about 0.07 eV."], "on_the_method": {"known_error": "We have no test on bands as narrow as its electrons', whose masses depend strongly on the functional, and whose real carriers often hop as small polarons, while in our tests the holes' masses of nine semiconductors were 13% off HSE06's."}}, "run_times": {"this_property": ["r²SCAN+rVV10 single point with band energies (8 atoms, 3×3×3 k-mesh, bands at 18 k-points): 16 s on 4 vCPUs (Intel Xeon).", "r²SCAN+rVV10 single point with band energies, 5 runs (8 atoms, 3×3×3 k-mesh): from 13 s (bands at 75 k-points) to 69 s (bands at 320 k-points) on 16 vCPUs (Intel Xeon), summing to 2.8 min.", "BoltzTraP2, band interpolation and Boltzmann transport (8 atoms, 9 bands, 424 irreducible k-points): 8 s on 4 vCPUs (Intel Xeon).", "Together these used 46 vCPU-minutes."]}}